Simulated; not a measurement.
{"formula": "NaI3O8", "space_group": "P-4", "property": "point defect", "of": {"defect": "Pm on Na's site", "site": ["Na", "1a", 0, 0, 0]}, "method": {"name": "r²SCAN supercell at one k-point, searched from several starting structures in PBEsol, corrected for its size, and set against HSE06's band edges, with the 4f electrons of Pm held in the core, as many as Pm³⁺ has", "program": "VASP 6.6.1, with our DFT code for the band edges and the permittivity, and pydefect 0.10.1 for the correction", "known_error": "This sort of defect wasn't checked systematically, but donors' levels deeper than 0.1 eV were 0.4 eV from measured ones on average, and anion vacancies' 0.6 eV; any level at which the 4f shell of Pm gains or loses an electron is missing, and so is any charge that needs one; formation energies were 0.5 eV off for Schottky and Frenkel pairs, nearly all in halides, and a like calculation of neutral oxygen vacancies was 0.8 eV off."}, "notes": ["The band edges are HSE06's, by our DFT code, 4.6 eV apart. Aligned by the mean electrostatic potential, HSE06's valence-band top lies 0.65 eV below r²SCAN's, and its conduction-band bottom 0.29 eV above r²SCAN's, whose gap is 3.72 eV with the supercell's settings. These values leave out spin–orbit coupling, which narrows the ground state's gap by 0.09 eV. Unless it is said below, a deep level stays put while those edges move, so its depth changes by that edge's shift.", "Only the nearest neighbours are listed, so longer bonds may be left out.", "The remaining notes are on the crystal's structure and ground state.", "The gap in r²SCAN is typically 20 to 30% too narrow, by our tests."], "caution": "Some of these results are doubtful; see the notes after them.", "structure": {"cell": {"a": 8.15, "c": 5.766}, "sites": [["Na", "1a", 0, 0, 0], ["Na", "1c", 0.5, 0.5, 0], ["I", "2g", 0, 0.5, 0.1059], ["I", "4h", 0.23, 0.2482, 0.613], ["O", "4h", 0.0133, 0.2257, 0.6583], ["O", "4h", 0.0891, 0.7343, 0.1412], ["O", "4h", 0.1675, 0.4472, 0.3017], ["O", "4h", 0.2682, 0.4272, 0.7873]], "relaxed_in": "r²SCAN", "starting_structure": "a calculated one from the Materials Project"}, "values": {"stable_charges": null, "transition_levels": null, "formation_energy_with_fermi_level_at_valence_band_top_eV": null, "formation_energy_with_fermi_level_in_mid_gap_eV": null}, "ground_state": {"method": "r²SCAN", "program": "our DFT code", "energy_above_hull_meV_per_atom": 0, "magnetic_order": "none"}, "notes_on_the_results": {"notes": ["Charges from +2 to −2 were calculated, in a supercell of 48 atoms whose images lie 10.0 Å apart. There, at one mean-value k-point, away from Γ, VASP relaxed 20 defect structures with PBEsol, and then, with r²SCAN, the best at each charge that the defect held. A relaxation stops, often at its first step in the second functional, once it is predicted to gain under 4 meV more in the first or 8 meV in the second, and that gain is counted. One that runs out of steps may have up to 50 meV left. The size correction (after Kumagai and Oba) uses a static permittivity of 7.1 to 17.6 by axis. Of two sites it is on the one that is lowest at a charge of +2, by 0.81 eV in PBEsol. Its other charges were started only there, and on another site its levels may differ.", "The defect's levels aren't settled, since at a charge of −1 and −2 the whole cell rearranged. Started from the same rearrangement, the perfect supercell gains nothing that matters in PBEsol, so the rearrangement is the defect's own, and reaches too far for this cell.", "The study goes on without counting those runs of the defect, so none of the numbers below is settled. That leaves no calculated state at a charge of −1 and −2, though one there may be stable. It may lie far lower, so any formation energy below may be far too high, and any charge beyond those that were calculated is a guess. As the Fermi level rises through the gap, the defect's charge goes from +2 to +1, then 0. (+2/+1) lies 2.61 eV above the valence-band top and 2.04 eV below the conduction-band bottom: its electron traps itself on a single I (one with 4 O neighbours). That comes from the closed shell's own orbital, counted from the band edge, which avoids the self-interaction that spreads such a carrier. This level moves with that edge, so HSE06's shift is no part of its depth. In our tests an electron that spreads this far over its neighbours came out up to 1 eV deeper than in HSE06, where that charge often wasn't stable. (+1/0) isn't settled: it comes out 3.38 eV above the valence-band top and 1.26 eV below the conduction-band bottom, but would move towards the trapped electron's level by as much as that one is too deep. The crossing (+2/0) doesn't depend on that, and lies 3.00 eV above the valence-band top.", "At a charge of +2, it has 8 O at 2.45 to 2.51 Å, where Na had 8 O at 2.43 to 2.70 Å. At a charge of 0, it has 8 O at 2.32 to 2.59 Å, where Na had 8 O at 2.43 to 2.70 Å, and one O atom has moved 1.1 Å off its site. At a charge of +1 the defect has the trapped electron. 43% of its orbital is on one I, with 41% in all on four O nearby. The I's 4 bonds to O, of 1.79 to 2.43 Å, lengthen by between 0.02 and 0.58 Å. Another bond of 2.11 Å, between one I and one O, shortens by 0.23 Å.", "Formation energy, not settled: 1.82 eV with the Fermi level in mid-gap (−2.83 eV at the valence-band top and 3.17 eV at the conduction-band bottom), with chemical potentials, counted from the elements at 0 K, of −11.07 eV for Pm and −3.91 eV for Na, in equilibrium with solid NaIO₃ from the Materials Project and solid Pm(IO₃)₃ (structure by analogy). By these energies the crystal can't form from I₂ and O₂ at 1000 K and 1 bar (−1.06 eV for I and −1.10 eV for O), so the growth that needs the least of those gases is taken, whether or not it is the best. Where the energy is below zero, the defect would form until it had moved the Fermi level.", "At a charge of +1 the defect can capture a hole from the valence-band top, which frees 2.61 eV. Its luminescence isn't settled, since its levels aren't, so these numbers are only for information. The atoms then move, by 5.8 amu^½ Å in mass-weighted distance, and give 1.79 eV to phonons, so the emission peaks at 0.82 eV. Of that relaxation, 0.52 eV is the correction for the cell's size, mostly for the ions' polarisation beyond it. The motion and its forces are only those within the cell. By the forces that set off that motion, the phonons' mean energy is 40 meV, and so the Huang–Rhys factor is 45. That makes the band 0.63 eV wide at half its height in the cold, and 0.78 eV at 300 K. The two states' parabolas cross 0.09 eV up, which is the classical barrier to capture without light. Any error in HSE06's gap passes into these energies.", "At a charge of 0, −1 and −2 at least one starting structure didn't settle, or rearranged the whole cell, and is left out. The 4f electrons of Pm are held in the core, so any band edge, level or trapping that they would bring is left out.", "These further numbers aren't settled. States at a charge of −1 and −2 aren't counted, since the whole cell rearranged. If they are counted, then by r²SCAN's own states, at +2, +1, 0, −1 and −2, without the trapped one, (+2/−2) lies 1.86 eV below the conduction-band bottom, and the uncounted state at a charge of −1 misses being stable by 0.47 eV."]}, "run_times": {"this_property": ["Our DFT code, r²SCAN single point (24 atoms, 24 k-points): 20 s on 4 vCPUs (Intel Xeon).", "Our DFT code, HSE06 single point with band energies (24 atoms, 16 k-points, bands at 2 k-points): 1.9 min on 16 vCPUs (AMD EPYC).", "Our DFT code, r²SCAN single point with band energies (24 atoms, 54 k-points, bands at 4 k-points): 25 s on 4 vCPUs (AMD EPYC).", "Our DFT code, r²SCAN DFPT Γ-point phonons, permittivity and Born charges with their ground state (24 atoms, 24 k-points, 96-point k-mesh for the field's response in a reduced basis): 22 min on 16 vCPUs (Intel Xeon).", "pydefect, finite-size charge corrections, 24 runs: 1 to 4 s each on 4 vCPUs, summing to 40 s.", "Its runs, timed or not, include those on the perfect crystal, and any on an element, but not those behind its hull of competing phases."]}}